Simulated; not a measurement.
{"formula": "C15H18N4", "space_group": "P-1", "property": "effective masses", "method": {"name": "r²SCAN+rVV10 without spin–orbit coupling or phonons, as the bare bands' conductivity masses, averaged over each edge's carriers at 300 K", "program": "The DFT code and BoltzTraP2 26.3.1"}, "notes": ["A carrier's mass is the harmonic mean over directions.", "The distance to the next band is the least at one k-point, among the states within 0.1 eV of the edge.", "A density-of-states mass gives the effective density of states at 300 K, and can lie under the conductivity mass where a band isn't parabolic.", "Coordinates of k are in the reciprocal axes of the conventional cell."], "caution": "The crystal's structure or ground state is in some doubt; see the notes after the results.", "values": {"electron_mass_mₑ": 5.1, "electron_masses_by_direction_mₑ": {"at 9° from [10−1]": 2.1, "at 31° from [1−10]": 12, "at 20° from [111]": 25}, "electron_density_of_states_mass_mₑ": 7.9, "effective_density_of_conduction_states_at_300_K_per_cm3": 5.5e+20, "conduction_bottom_at": "zone-boundary point k = (0.5, 0.5, 0)", "distance_to_the_next_conduction_band_eV": 0.08, "hole_mass_mₑ": 6.1, "hole_masses_by_direction_mₑ": {"at 3° from b": 2.9, "at 22° from the normal to the bc plane": 8.7, "at 18° from the normal to the ab plane": 31}, "hole_density_of_states_mass_mₑ": 4.7, "effective_density_of_valence_states_at_300_K_per_cm3": 2.6e+20, "valence_top_at": "Γ", "distance_to_the_next_valence_band_eV": 0.18}, "structure": {"cell": {"a": 7.646, "b": 7.251, "c": 12.85, "alpha": 81.17, "beta": 89.44, "gamma": 65.02}, "sites": [["C", "2i", -0.0147, 0.245, 0.4644], ["C", "2i", 0.0097, 0.2478, 0.6398], ["C", "2i", 0.0629, 0.7593, 0.2567], ["C", "2i", 0.1248, 0.7544, 0.6307], ["C", "2i", 0.1698, 0.3092, 0.132], ["C", "2i", 0.2371, 0.7624, 0.239], ["C", "2i", 0.2389, 0.783, 0.0424], ["C", "2i", 0.2469, 0.2608, 0.5355], ["C", "2i", 0.3286, 0.7637, 0.1414], ["C", "2i", 0.3339, 0.7791, 0.9509], ["C", "2i", 0.3808, 0.2659, 0.948], ["C", "2i", 0.4355, 0.2738, 0.5237], ["C", "2i", 0.5205, 0.7427, 0.1425], ["C", "2i", 0.4731, 0.2225, 0.2382], ["C", "2i", 0.4706, 0.2493, 0.0469], ["H", "2i", 0.0304, 0.2411, 0.8063], ["H", "2i", 0.0274, 0.8519, 0.6825], ["H", "2i", 0.09, 0.8033, 0.0376], ["H", "2i", 0.1161, 0.3365, 0.2095], ["H", "2i", 0.193, 0.5967, 0.6746], ["H", "2i", 0.0905, 0.4496, 0.0751], ["H", "2i", 0.1408, 0.1842, 0.1097], ["H", "2i", 0.2359, 0.8064, 0.608], ["H", "2i", 0.2593, 0.7942, 0.8768], ["H", "2i", 0.3193, 0.7599, 0.3081], ["H", "2i", 0.2343, 0.2802, 0.9434], ["H", "2i", 0.3997, 0.9261, 0.7493], ["H", "2i", 0.5187, 0.3448, 0.2452], ["H", "2i", 0.4523, 0.3237, 0.4415], ["H", "2i", 0.4075, 0.266, 0.7831], ["H", "2i", 0.4446, 0.8765, 0.4483], ["H", "2i", 0.4448, 0.3821, 0.571], ["H", "2i", 0.6258, 0.7793, 0.7005], ["N", "2i", 0.0942, 0.7565, 0.4435], ["N", "2i", 0.1568, 0.2517, 0.4491], ["N", "2i", 0.1815, 0.2578, 0.632], ["N", "2i", 0.3742, 0.259, 0.1364]], "relaxed_in": "r²SCAN+rVV10", "starting_structure": "a measured one from the Crystallography Open Database"}, "ground_state": {"method": "r²SCAN+rVV10", "program": "dft", "energy_above_hull_meV_per_atom": 159, "magnetic_order": "none"}, "notes_on_the_results": {"notes": ["The remaining notes are on the crystal's structure and ground state.", "The crystal's relaxation moved far from the starting structure.", "Its volume ends 9% smaller and its cell's b ends 8% shorter than in the measured structure from which it began. The calculation leaves out thermal and zero-point expansion.", "In our tests on crystals of molecules, so narrow a gap in r²SCAN+rVV10 was typically 25 to 40% narrower than HSE06's, which may itself be too narrow."], "on_the_method": {"known_error": "We have no test on crystals of molecules or on bands as narrow as its electrons' and holes', whose masses depend strongly on the functional, and whose real carriers often hop as small polarons."}}, "run_times": {"this_property": ["r²SCAN+rVV10 single point with band energies, 6 runs (74 atoms, 18 k-points): from 12 s (bands at 46 k-points) to 65 s (bands at 301 k-points) on 16 vCPUs, summing to 4.1 min.", "BoltzTraP2, band interpolation and Boltzmann transport (74 atoms, 4 bands, 573 irreducible k-points): 4 s on 4 vCPUs (AMD EPYC).", "Together these used 66 vCPU-minutes."]}}